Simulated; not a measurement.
{"formula": "Cs3RbAg2As2", "space_group": "Pm", "property": "spin–orbit splittings at the band edges", "method": {"name": "r²SCAN with spin–orbit coupling", "program": "dft", "known_error": "In our tests on 11 semiconductors with no atom heavier than tellurium, r²SCAN's split-off energies were typically 5% under the measured ones (in Carrier and Wei, arXiv:cond-mat/0403409), while its gaps are usually too narrow, and its spin splittings have had only one test against measurement (Sakano et al., arXiv:1205.3005)."}, "notes": ["The bands, and so the gap, were made self-consistent with spin–orbit coupling, with no atom moved.", "Coordinates of k are in the reciprocal axes of the conventional cell.", "The remaining notes are on the crystal's structure and ground state.", "The gap in r²SCAN+rVV10 is typically 20 to 30% too narrow, by our tests."], "values": {"r²SCAN_gap_without_the_coupling_eV": 1.25, "r²SCAN_gap_with_the_coupling_eV": 1.25, "valence_top_at": "Γ", "conduction_bottom_at": "zone-boundary point k = (0, 0, 0.5)", "valence_spin_splitting_meV": 0, "valence_spin_splitting_coefficient_α_eV_Å": 0.06, "conduction_spin_splitting_meV": 0, "conduction_spin_splitting_coefficient_α_eV_Å": "under 0.05"}, "structure": {"cell": {"a": 6.64, "b": 6.289, "c": 6.959, "beta": 106.84}, "sites": [["Cs", "1a", 0, 0, 0], ["Cs", "1a", 0.352, 0, 0.6657], ["Cs", "1b", 0.0766, 0.5, 0.3624], ["Rb", "1b", 0.7303, 0.5, 0.6927], ["Ag", "2c", 0.5393, 0.2489, 0.1854], ["As", "1a", 0.7804, 0, 0.4351], ["As", "1b", 0.3092, 0.5, 0.9301]], "relaxed_in": "r²SCAN+rVV10", "starting_structure": "a calculated one from the Open Quantum Materials Database"}, "ground_state": {"method": "r²SCAN+rVV10", "program": "dft", "energy_above_hull_meV_per_atom": 4, "magnetic_order": "none"}, "notes_on_the_results": {"notes": ["Without the coupling, neither edge is a threefold level that lies clear of the other bands, so no split-off energy is given.", "Spins at the valence edge: the band's two branches lie within 1 meV of each other. Near Γ they part by 2αk, with a linear coefficient α of 0.06 eV Å along [0 1 0], under 0.05 along [1 0 1], and next to nothing at right angles to both. The spins turn the opposite way to k as k goes round the point, in Dresselhaus's pattern. Their component along any one axis makes up at most 64% of their squared length, with each direction of k weighted by its splitting squared. Rashba's pattern makes up 8% of the spins' squared length, with the same weights.", "Spins at the conduction edge: the band's two branches lie within 1 meV of each other. Near the zone-boundary point k = (0, 0, 0.5) they have no splitting that is linear in k, or one with a coefficient under 0.05 eV Å. The fit gives about 0.037, which is too small to be resolved here."]}, "run_times": {"this_property": ["r²SCAN single point, 2 runs (8 atoms): 11 s (36 k-points) and 29 s (150 k-points) on 4 vCPUs (Intel Xeon).", "r²SCAN single point with band energies (8 atoms, 36 k-points, bands at 99 k-points): 16 s on 16 vCPUs (Intel Xeon).", "r²SCAN single point with band energies (8 atoms, 36 k-points, bands at 20 k-points): 15 s on 4 vCPUs (Intel Xeon).", "r²SCAN+SOC single point with band energies (8 atoms, 36 k-points, with a search for the band edges over many further k-points): 58 s on 16 vCPUs (Intel Xeon).", "Together these used 23 vCPU-minutes."]}}